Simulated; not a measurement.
{"formula": "MgRu2Sn", "space_group": "P4/mmm", "property": "electric field gradients and quadrupole couplings", "method": {"name": "r²SCAN", "program": "dft", "known_error": "In our tests on 74 crystals, none a known magnet or with a U, 83 quadrupole couplings lay typically 10% from the measured ones, but small ones can be far off, and in four salts with nearly degenerate d orbitals Fe's Mössbauer splittings were mostly 1.6 to 3 times too large."}, "notes": ["The gradients are for atoms at rest. Vzz is the tensor's principal value of largest size. A coupling is the size of eQVzz/h, for the isotope's tabulated quadrupole moment Q (Stone, IAEA, INDC(NDS)-0833, 2021).", "Spin–orbit coupling is left out, which can move the gradients at and beside Sn. In our tests it moved some heavy elements' by next to nothing, and Bi's in Bi₂Se₃ by over half.", "The gradients are those of the magnetic state, whose order, uneven filling of the orbitals or slight distortion can give a site a gradient or an asymmetry that the structure's symmetry forbids. Where it makes a site's atoms differ, the largest is given. An NQR line leaves out the hyperfine field of that order, which would split it."], "caution": "Some of these results are doubtful; see the notes after them.", "values": {"sites": {"Mg": {"Vzz_1e21_V_per_m2": -0.47, "asymmetry": 0.0, "Vzz_axis": "along c", "isotope": "25Mg", "quadrupole_coupling_size_MHz": 2.24, "highest_NQR_line_MHz": 0.673}, "Ru": {"Vzz_1e21_V_per_m2": -1.07, "asymmetry": 0.36, "isotope": "101Ru", "quadrupole_coupling_size_MHz": 11.9, "highest_NQR_line_MHz": 3.49}, "Sn": {"Vzz_1e21_V_per_m2": 7.4, "asymmetry": 0.0}}}, "structure": {"cell": {"a": 4.42, "c": 3.193}, "sites": [["Mg", "1a", 0, 0, 0], ["Ru", "2e", 0, 0.5, 0.5], ["Sn", "1c", 0.5, 0.5, 0]], "relaxed_in": "r²SCAN", "starting_structure": "a calculated one from the Open Quantum Materials Database"}, "ground_state": {"method": "r²SCAN", "program": "dft", "energy_above_hull_meV_per_atom": 80, "magnetic_order": "ferromagnetic", "kind_of_order_is_decided_in_this_method": false}, "notes_on_the_results": {"notes": ["At Ru and Sn, a coarser mesh of k-points may change the gradient by up to a quarter, or by 0.04 × 10²¹ V/m² where it is small.", "The remaining notes are on the crystal's structure and ground state.", "Another structure of this formula, one from the Materials Project in space group Fm-3m, lies 38 meV per atom below the crystal.", "The magnetic order is undecided, since the lowest states are too close to rank with confidence. DFT often gives a metal weak moments that the real one lacks, so this one's may not be real.", "Spin–orbit coupling takes the ground state's largest spin moment from 0.18 to 0.10 μB."]}, "run_times": {"this_property": ["r²SCAN single point with electric field gradients, 2 runs (4 atoms, spin-polarised): 20 s (6,084 k-points) and 43 s (15,552 k-points) on 16 vCPUs (AMD EPYC)."]}}